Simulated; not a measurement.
{"formula": "Li2Sc2USe6", "space_group": "C2/m", "property": "band gap", "method": {"name": "HSE06, without phonons or spin–orbit coupling", "program": "dft", "known_error": "We have no test on such magnets, and in our tests on four magnetic dioxides of actinides HSE06 missed the measured gap by 0.3 eV on average."}, "notes": ["Whether the gap is direct is judged in the zone of the magnetic cell, which is twice as large as the crystal's primitive cell and folds its bands.", "Spin–orbit coupling, which is left out, splits a partly filled f shell, and may change this gap markedly.", "The remaining notes are on the crystal's structure and ground state.", "A partly filled 5f shell has several states in r²SCAN, and a calculation can end in one that is up to 0.1 eV per atom above the lowest, with another gap and another ranking of the magnetic orders.", "The ground state's moments on uranium are the spins alone, without the orbital moments that spin–orbit coupling brings. The real moments on uranium, and their order, may be quite different, or they may vanish.", "r²SCAN puts the filled 5f levels of uranium too high and the empty ones too low, so the real gap may be much wider than r²SCAN's.", "r²SCAN can choose the wrong magnetic order, or give one to a crystal that really has none."], "caution": "The crystal's structure or ground state is in some doubt; see the notes after the results.", "values": {"band_gap_eV": 2.2, "gap_type": "direct", "least_direct_gap_eV": 2.2, "band_gap_with_spin_orbit_eV": null}, "structure": {"cell": {"a": 6.822, "b": 11.926, "c": 6.826, "beta": 109.56}, "sites": [["Li", "4g", 0, 0.1678, 0], ["Sc", "4h", 0, 0.3332, 0.5], ["U", "2c", 0, 0, 0.5], ["Se", "4i", 0.2622, 0, 0.2586], ["Se", "8j", 0.2494, 0.1743, 0.7407]], "relaxed_in": "r²SCAN", "starting_structure": "a calculated one from the Alexandria database"}, "ground_state": {"method": "r²SCAN", "program": "dft", "energy_above_hull_meV_per_atom": 21, "band_gap_eV": 0.81, "band_gap_with_spin_orbit_eV": 0.71, "magnetic_order": "antiferromagnetic"}, "notes_on_the_results": {"notes": ["HSE06 with spin–orbit coupling isn't set up here for magnets. The change that the coupling makes in r²SCAN would leave a gap of 2.10 eV, but what it does to this partly filled shell there needn't hold in HSE06.", "The remaining notes are on the crystal's structure and ground state.", "In its magnetic order, a distortion strains the crystal by up to 0.3%, which is averaged out in the structure that is given."]}, "run_times": {"this_property": ["HSE06 single point with band energies, 2 runs (22 atoms, 18 k-points, bands at 7 k-points, spin-polarised): 38 to 48 min each on 32 vCPUs (Intel Xeon).", "PBEsol+U single point, 2 runs (22 atoms, 8 k-points, spin-polarised): 30 s to 2.9 min each on 4 vCPUs (Intel Xeon).", "PBEsol+U single point (22 atoms, 8 k-points, spin-polarised): 4.2 min on 16 vCPUs (Intel Xeon).", "PBEsol+U search for the lowest filling of the orbitals (22 atoms, 8 k-points, spin-polarised, light settings): 15 min on 4 vCPUs (Intel Xeon).", "Together these used 48 vCPU-hours."]}}